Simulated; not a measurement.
{"formula": "Fe6CN", "space_group": "R-3", "property": "magnetic ground state among collinear orders", "method": {"name": "r²SCAN", "program": "dft", "known_error": "On metals of V to Ni other than oxides and halides in our tests, it told rightly whether a magnet has a net moment or is an antiferromagnet in 82 of 96, made strong magnets' net moments 14% too large on average, and gave moments to 13 of 22 that have no magnetic order. Its competing phases and elements may have used any of our builds. Put on one zero, their energies agreed within 0.13 meV per atom in nine of ten, but about one magnetic run in fifty ended in another state."}, "notes": ["The moments are spins alone, and a site's is that within a sphere whose radius is about 0.4 of its atom's shortest bond.", "Moments that are too large can reverse the polarisation's sign, as they do in iron.", "In our tests r²SCAN made most magnetic metals' net moments too large, a few by over half. A weak moment can be several times too large, and even a large one may not be real."], "caution": "Some of these results are doubtful; see the notes after them.", "values": {"magnetic_order": "ferromagnetic", "kind_of_order_is_decided_in_this_method": true, "net_moment_μB_per_formula_unit": 14.37, "magnetisation_T": 2.05, "site_moments_μB": {"Fe": 2.37, "C": -0.19, "N": -0.03}, "spin_polarisation_at_fermi_level_percent": -36, "list_of_orders": [{"order": "parallel spins", "energy_meV_per_magnetic_atom": 0}, {"order": "spins opposed in none of the Fe–Fe pairs at 2.56 Å, all at 2.63 Å, none at 2.65 Å and half at 3.85 Å", "energy_meV_per_magnetic_atom": 63}, {"order": "spins opposed in none of the Fe–Fe pairs at 2.56 Å, none at 2.63 Å, all at 2.65 Å and half at 3.85 Å", "energy_meV_per_magnetic_atom": 76}, {"order": "spins opposed in 2/3 of the Fe–Fe pairs at 2.56 Å, none at 2.63 Å, none at 2.65 Å and none at 3.85 Å", "energy_meV_per_magnetic_atom": 85}, {"order": "spins opposed in 2/3 of the Fe–Fe pairs at 2.56 Å, 1/3 at 2.63 Å, 1/3 at 2.65 Å and all at 3.85 Å", "energy_meV_per_magnetic_atom": 165}]}, "structure": {"cell": {"a": 4.645, "c": 13.112}, "sites": [["Fe", "18f", 0.0012, 0.3184, 0.7503], ["C", "3a", 0, 0, 0], ["N", "3b", 0, 0, 0.5]], "relaxed_in": "r²SCAN", "starting_structure": "a calculated one from the Alexandria database"}, "ground_state": {"method": "r²SCAN", "program": "dft", "energy_above_hull_meV_per_atom": 150}, "notes_on_the_results": {"notes": ["By their coarse meshes of k-points, the list's energies can be several meV off.", "The polarisation is averaged over about 0.1 eV, and is negative since it favours the minority spin.", "The pairs that N bridges at over 140° are Fe–N–Fe at 3.85 Å (180°).", "This is the lowest state found from 15 collinear starts. The list's distances and energies, per Fe, are from rougher runs with fewer k-points, on the structure relaxed from parallel spins. With the two compared states relaxed and with the full k-points, the best other state lies 39 meV per Fe higher. The list leaves out further states, from +164 up."]}}